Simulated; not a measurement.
{"formula": "BiAl2S4", "space_group": "P4/nnc", "property": "refractive index and optical absorption", "method": {"name": "r²SCAN by independent particles, moved to HSE06's gap, without excitons, local fields, phonons or spin–orbit coupling", "program": "dft", "known_error": "In our tests on 54 crystals with direct gaps over 1.2 eV, it missed the refractive index measured below the gap by 3% on average, while Abbe numbers were about a quarter too high, and absorption near the edge was often only half the measured."}, "notes": ["The onsets share the error of HSE06's gap. In our tests on 56 compounds of Tl, Pb or Bi, HSE06 without spin–orbit coupling missed the measured gap by 0.5 eV on average, and was usually too wide.", "Coordinates of k are in the reciprocal axes of the conventional cell.", "The remaining notes are on the crystal's structure and ground state.", "Without spin–orbit coupling, the gap in r²SCAN of a compound of Pb, Bi or Po can be far wider than the real one, as it is in PbTe and Bi₂Te₃.", "With spin–orbit coupling a gap in r²SCAN is usually too narrow, so it needn't be nearer the real one than the gap without."], "caution": "Some of these results are doubtful; see the notes after them.", "structure": {"origin_choice": 2, "cell": {"a": 7.621, "c": 11.944}, "sites": [["Bi", "4e", 0.25, 0.25, 0.1188], ["Al", "4c", 0.25, 0.75, 0.75], ["Al", "4d", 0.25, 0.75, 0], ["S", "16k", 0.0895, 0.5944, 0.6251]], "relaxed_in": "r²SCAN", "starting_structure": "a calculated one from the Materials Project"}, "values": {"refractive_index_at_long_wavelengths": 2.46, "electronic_permittivity": 6.06, "refractive_index_at_589_nm": 2.64, "refractive_index_at_589_nm_by_polarisation": {"across c": 2.67, "along c": 2.58}, "birefringence_at_long_wavelengths": 0.084, "birefringence_at_589_nm": 0.083, "abbe_number": 11, "onset_of_direct_absorption_at_1_per_μm_eV": 3.5, "onset_above_band_gap_eV": 0.12, "onset_of_direct_absorption_at_10_per_μm_eV": 3.6, "direct_absorption_at_589_nm_per_μm": 0, "efficiency_of_an_ideal_solar_cell_0.5_μm_thick_by_direct_absorption_percent": 1.2}, "ground_state": {"method": "r²SCAN", "program": "dft", "energy_above_hull_meV_per_atom": 0, "magnetic_order": "none"}, "notes_on_the_results": {"notes": ["Every transition is moved up by 0.42 eV, which makes the least direct gap 3.50 eV, as in HSE06. The band gap in HSE06 is 3.38 eV, and without phonons nothing is absorbed between the two.", "The transition across r²SCAN's least direct gap, at a point near k = (0.14, 0.1, 0.35), is allowed: its Kane energy 2|p|²/m is 1.13 eV, as a mean over polarisations (0.07 across c and 3.3 along c). That is summed over the 2 transitions within about 0.03 eV of the lowest.", "The polarisations' onsets lie close together: their spread, from where one reaches 1 per μm to where all do, is 0.02 eV.", "Up to 10 eV, the mean ε₂, smoothed, has peaks of 13 at 4.6 eV and 8.2 at 8.1 eV.", "Spin–orbit coupling, which is left out, narrows the least direct gap by 1.04 eV, and may move the onsets by as much. The Abbe number would be lower, with the edge so near to blue light. A solar cell's efficiency could be far from this one."]}, "run_times": {"this_property": ["HSE06 single point with band energies (28 atoms, 18 k-points, bands at 4 k-points): 28 s on 32 vCPUs (AMD EPYC).", "r²SCAN single point with independent-particle optics, 2 runs (28 atoms, 36 k-points): 28 s (1 k-point for the optics, 56 empty bands) and 9.7 min (126 empty bands) on 4 vCPUs (AMD EPYC).", "Together these used 56 vCPU-minutes."]}}